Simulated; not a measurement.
{"what": "The passage of one Mn atom through monolayer 1T-PtSe₂ with one Se vacancy in the upper face.", "series": ["Metals through monolayer 1T-PtSe₂ with one Se vacancy in the upper face (the metal changes)", "Mn through openings in monolayer 1T-PtSe₂ (the opening changes)", "Mn through sheets with one chalcogen vacancy in the upper face (the sheet changes)"], "method": "Plane-wave PAW DFT in our DFT code, with a smooth cutoff about 570 eV, Gaussian smearing of 0.01 eV, a dipole correction and a search for lower electronic states at each minimum and top. Structures, and every value that names no other method, are from r²SCAN+rVV10 on Γ alone, at its own lattice constant. The values of HSE06+rVV10, rev-vdW-DF2, RPBE are single points at those structures, and not their own minima or saddles. HSE06's rVV10 has our DFT code's own fitted damping. RPBE has no dispersion. Each value under energies includes the change that r²SCAN+rVV10 gave on a Γ-centred 3×3 k-mesh. The periodic cell is neutral, with one guest, and the sheet free-standing, with no substrate, metal film or field. Energies are static, with no zero-point or thermal terms, and with collinear spin and no spin–orbit coupling.", "search": "The learned potential PET-MAD-S 1.6 proposed the structures: it dropped the atom on up to ten spots of each face (or of one, where they're alike) and put it at 16 random places in the sheet, all within 2.7 Å of the defect's middle, and relaxed 13 ways through, of which 2 had their minima relaxed in DFT. The minima and tops given here were then relaxed in r²SCAN+rVV10, with every atom free and the cell fixed, the tops by a climbing elastic band. The atom was also dropped into the widest channel, and straight over the potential's best landing, in r²SCAN+rVV10 itself. The path is the lowest over all those hops, which may be joined through copies by symmetry. Hops that looked far lower than the highest weren't climbed. No path was tried on which the atom stays behind in place of one of the sheet's, so a lower route may exist.", "lab_check": "The barriers are unchecked, as we found no measured one for a metal's passage through a known opening. Against related measurements, mostly on supported sheets or bulk crystals, r²SCAN+rVV10 missed two of our marks. Taking a top under the free atom's energy plus 0.3 eV as passable, it gave 4 of 5 reported outcomes (3 of them inferred with DFT's help), but not the only one that was blocked, Au at bilayer silica. For K on graphene it gave a binding 46% (0.46 eV) stronger, and a height just over 7% lower, than those on graphite, against marks of 25% and 7%. It met our marks on 6 bond lengths in graphene's holes (1.2% off on average; 4 are EXAFS fits of N-doped carbon powders) and on adatoms' sites and magnetism (5 of 6 right, but not Co's site).", "known_errors": "The search can miss a lower path or minimum. A second one, with other random starts and twice the effort, moved 5 of 58 random cases' barriers by over 0.1 eV: one down by 0.4 eV (53%), and four up by 8 to 14%. Another learned potential led DFT to a barrier over 0.1 eV lower in 2 of 27 (by 4 to 5%), and to such a deeper minimum in 1 of 28 (by 7% of its binding). Cells about twice as large moved 10 barriers by 0.05 eV on average (1.5% of their mean, but 45% of the smallest), and their binding energies by up to 7%, though the cases that depend most on the k-mesh weren't among them. In 4 cases VASP, on the same structures, differed by up to 0.02 eV in the barrier (at most 8%) and up to 0.13 eV in the binding energy (29% of that one).", "definitions": "A minimum counts if the guest has pulled none of the sheet's atoms from its place and lies within 3.5 Å of the defect's axis, or else only where no other was found. A landing is the lowest such one that an atom dropped from that side relaxed into, which can lie within the sheet, or at which the proposed paths stopped at over 1.8 Å from the middle on that side, if the way from there has the same top. A barrier is the path's top over that landing, so it leaves out the energy to get away again afterwards. The binding energy is the free atom's and the empty sheet's, less that of the deepest minimum that counts, which needn't lie on the path. A height is over the sheet's middle plane, as that lies about the atom. The solid metal is Mn started in its antiferromagnetic γ form, which in r²SCAN+rVV10 slides to bcc.", "doubts": ["Some of these results are doubtful; see the notes after them."], "empty_sheet": {"cell": "Pt16Se31", "unstrained_lattice_constant_A": 3.684, "faces_are_alike": false, "widest_straight_channel_radius_to_the_nuclei_A": 2.09, "cell_moment_muB": {"r²SCAN+rVV10": 0.0, "HSE06+rVV10": 0.0, "rev-vdW-DF2": 0.0, "RPBE": 0.0}, "highest_filled_and_lowest_empty_level_from_the_upper_vacuum_eV": {"r²SCAN+rVV10": [-5.75, -4.65], "HSE06+rVV10": [-5.93, -4.52]}, "about": "This is the lowest form that was found from starts near the plain cut. One whose atoms have hopped to other sites could be lower.", "largest_move_as_the_opening_relaxed_A": 0.09}, "free_atom_moment_muB": {"r²SCAN+rVV10": 5.0, "HSE06+rVV10": 5.0, "rev-vdW-DF2": 5.0, "RPBE": 5.0}, "outcome": "On the way from below the atom meets a trap, out of which it has to climb about 1.7 eV in r²SCAN+rVV10, more than the barrier from that side. In r²SCAN+rVV10 the opening holds the atom 2.2 eV more tightly than the perfect sheet does, so getting away costs more than passing.", "energies": {"barrier_from_above_eV": {"r²SCAN+rVV10": 1.89, "HSE06+rVV10": 1.92, "rev-vdW-DF2": 1.75, "RPBE": 1.54}, "barrier_from_below_eV": {"r²SCAN+rVV10": 0.62, "HSE06+rVV10": 0.81, "rev-vdW-DF2": 0.5, "RPBE": 0.44}, "binding_energy_eV": {"r²SCAN+rVV10": 4.28, "HSE06+rVV10": 3.9, "rev-vdW-DF2": 3.99, "RPBE": 3.32}, "top_over_the_free_atom_eV": {"r²SCAN+rVV10": -2.39, "HSE06+rVV10": -1.97, "rev-vdW-DF2": -2.24, "RPBE": -1.78}, "deepest_minimum_over_the_solid_metal_eV": {"r²SCAN+rVV10": -0.82}, "top_over_the_solid_metal_eV": {"r²SCAN+rVV10": 1.07}, "deepest_minimum_over_an_adatom_on_the_perfect_sheet_eV": {"r²SCAN+rVV10": -2.21, "HSE06+rVV10": -2.15, "rev-vdW-DF2": -2.08, "RPBE": -1.89}, "top_over_an_adatom_on_the_perfect_sheet_eV": {"r²SCAN+rVV10": -0.32, "HSE06+rVV10": -0.22, "rev-vdW-DF2": -0.33, "RPBE": -0.35}}, "agreement": {"barrier_from_above": "The 4 functionals span 0.38 eV (20% of r²SCAN+rVV10's value), and agree on the sign.", "binding_energy": "The 4 functionals span 0.96 eV (22% of r²SCAN+rVV10's value), and agree on the sign.", "top_over_the_free_atom": "The 4 functionals span 0.61 eV (26% of r²SCAN+rVV10's value), and agree on the sign."}, "rates": {"about": "log₁₀ of the passages a second of an atom at the upper landing, by Arrhenius's law with an assumed, and not calculated, attempt frequency of 10¹³ per second. It leaves out getting away on the far side, and the atom's leaving by easier ways.", "at_100_C": {"r²SCAN+rVV10": -12.5, "HSE06+rVV10": -12.9, "rev-vdW-DF2": -10.6, "RPBE": -7.8, "spread_in_decades": 5.1}, "at_400_C": {"r²SCAN+rVV10": -1.2, "HSE06+rVV10": -1.4, "rev-vdW-DF2": -0.1, "RPBE": 1.5, "spread_in_decades": 2.8}}, "landing_from_above": {"height_A": 1.21, "nearest_neighbours_A": {"Pt": [2.47, 2.47, 2.47]}, "guest_hirshfeld_moment_muB": 4.09, "guest_bader_charge_e": 0.95, "largest_move_of_a_sheet_atom_A": 0.14, "cell_moment_muB": {"r²SCAN+rVV10": 3.0, "HSE06+rVV10": 3.0, "rev-vdW-DF2": 3.0, "RPBE": 3.0}, "highest_filled_and_lowest_empty_level_from_the_upper_vacuum_eV": {"r²SCAN+rVV10": [-5.59, -4.41], "HSE06+rVV10": [-5.79, -4.33]}}, "landing_from_below": {"height_A": -1.5, "nearest_neighbours_A": {"Se": [2.38, 2.43, 2.6], "Pt": [2.53, 2.74]}, "guest_hirshfeld_moment_muB": 4.25, "guest_bader_charge_e": 1.1, "sheet_bonds_opened": ["Pt–Se from 2.52 to 3.75 Å"], "largest_move_of_a_sheet_atom_A": 0.98, "cell_moment_muB": {"r²SCAN+rVV10": 5.0, "HSE06+rVV10": 5.0, "rev-vdW-DF2": 5.0, "RPBE": 5.0}, "highest_filled_and_lowest_empty_level_from_the_upper_vacuum_eV": {"r²SCAN+rVV10": [-5.29, -4.72], "HSE06+rVV10": [-5.59, -4.58]}}, "top_of_the_path": {"height_A": -0.58, "nearest_neighbours_A": {"Se": [2.43, 2.43, 2.5], "Pt": [2.44]}, "guest_hirshfeld_moment_muB": 4.05, "guest_bader_charge_e": 1.09, "sheet_bonds_opened": ["Pt–Se from 2.47 to 4.22 Å", "Pt–Se from 2.52 to 3.05 Å", "Pt–Se from 2.47 to 4.22 Å"], "largest_move_of_a_sheet_atom_A": 1.83, "cell_moment_muB": {"r²SCAN+rVV10": 5.0, "HSE06+rVV10": 3.0, "rev-vdW-DF2": 4.78, "RPBE": 5.0}, "about_the_moments": "On the finer k-mesh r²SCAN+rVV10 gives the cell 3.0 μB, so these moments, and the splitting of any levels, come partly from the coarser one.", "highest_filled_and_lowest_empty_level_from_the_upper_vacuum_eV": {"r²SCAN+rVV10": [-5.62, -5.41], "HSE06+rVV10": [-5.82, -5.27]}, "energy_of_bending_the_sheet_alone_eV": 4.26}, "path": {"about": "From above to below, in r²SCAN+rVV10, without the finer mesh. Energies count from the landing from above, and the images' include the smearing's entropy.", "steps": [{"minimum_eV": 0.0, "height_A": 1.21, "nearest_neighbours_A": {"Pt": [2.47, 2.47, 2.47]}}, {"hop": "climbed", "top_eV": 1.8, "images_height_A": [1.21, 0.59, -0.04, -0.23, -0.29], "images_eV": [0.0, 1.01, 1.8, 1.75, 1.36], "images_cell_moment_muB": [3.0, 3.0, 5.0, 5.0, 5.0]}, {"minimum_eV": 1.36, "height_A": -0.29, "nearest_neighbours_A": {"Se": [2.47, 2.47], "Pt": [2.54, 2.68, 2.68]}}, {"hop": "climbed", "top_eV": 1.93, "images_height_A": [-0.29, -0.7, -0.58, -0.52, -0.61], "images_eV": [1.36, 1.56, 1.93, 1.76, 1.69], "images_cell_moment_muB": [5.0, 5.0, 3.0, 3.0, 5.0]}, {"minimum_eV": 1.69, "height_A": -0.61, "nearest_neighbours_A": {"Se": [2.45, 2.45, 2.52], "Pt": [2.49]}}, {"hop": "climbed", "top_eV": 1.73, "images_height_A": [-0.61, -1.88, -1.36, -0.62, -0.23], "images_eV": [1.69, 1.73, 1.45, 0.54, 0.18], "images_cell_moment_muB": [5.0, 3.0, 3.0, 3.0, 3.0]}, {"minimum_eV": 0.18, "height_A": -0.23, "nearest_neighbours_A": {"Pt": [2.41], "Se": [2.48, 2.48, 2.49, 2.51, 2.51]}}, {"hop": "climbed", "top_eV": 1.45, "images_height_A": [-0.23, -0.49, -0.79, -0.98, -1.16, -1.28], "images_eV": [0.18, 0.5, 1.45, 1.35, 1.28, 1.26], "images_cell_moment_muB": [3.0, 3.0, 5.0, 5.0, 5.0, 5.0]}, {"minimum_eV": 1.26, "height_A": -1.28, "nearest_neighbours_A": {"Se": [2.4, 2.41, 2.69], "Pt": [2.52, 2.84]}}, {"hop": "climbed", "top_eV": 1.26, "images_height_A": [-1.28, -1.35, -1.4, -1.45, -1.5], "images_eV": [1.26, 1.26, 1.25, 1.23, 1.21], "images_cell_moment_muB": [5.0, 5.0, 5.0, 5.0, 5.0]}, {"minimum_eV": 1.21, "height_A": -1.5, "nearest_neighbours_A": {"Se": [2.38, 2.43, 2.6], "Pt": [2.53, 2.74]}}], "crosses_this_far_from_the_axis_A": 0.5, "higher_paths_tops_eV": [2.28]}, "structures": {"about": "Cartesian positions in Å, from r²SCAN+rVV10, of the guest and of 24 of the sheet's atoms about its way.", "cell": [[14.737, 0.0, 0.0], [-7.368, 12.763, 0.0], [0.0, 0.0, 17.0]], "empty": ["Pt -1.81 1.04 -0.08", "Se -1.84 -1.06 -1.37", "Pt -3.67 4.24 0.03", "Se -1.80 3.12 1.31", "Se -3.71 2.14 -1.32", "Pt 0.00 -2.09 -0.08", "Se 1.81 -3.12 1.31", "Se 0.00 -4.29 -1.31", "Pt 1.81 1.04 -0.08", "Se 3.61 0.00 1.31", "Se 1.84 -1.06 -1.37", "Pt 0.00 4.24 -0.02", "Se 1.80 3.13 1.31", "Se 0.00 2.12 -1.37", "Se -1.85 5.31 -1.32", "Pt 3.67 -2.12 -0.02", "Se 3.71 2.14 -1.32", "Pt -5.50 1.06 0.03", "Se -3.61 0.00 1.31", "Se -5.52 -1.05 -1.32", "Se -5.51 3.18 1.37", "Pt -3.67 -2.12 -0.02", "Se -1.81 -3.12 1.31", "Se -3.67 -4.26 -1.32"], "landing_from_above": ["Mn 0.00 0.00 1.18", "Pt -1.85 1.07 -0.05", "Se -1.84 -1.06 -1.34", "Pt -3.69 4.25 0.02", "Se -1.82 3.15 1.32", "Se -3.81 2.20 -1.39", "Pt 0.00 -2.14 -0.05", "Se 1.82 -3.16 1.32", "Se 0.00 -4.40 -1.39", "Pt 1.85 1.07 -0.05", "Se 3.64 0.00 1.32", "Se 1.84 -1.06 -1.34", "Pt 0.00 4.25 0.00", "Se 1.82 3.15 1.32", "Se 0.00 2.12 -1.35", "Se -1.85 5.32 -1.32", "Pt 3.68 -2.12 0.00", "Se 3.81 2.20 -1.39", "Pt -5.52 1.07 0.02", "Se -3.64 0.00 1.32", "Se -5.53 -1.06 -1.31", "Se -5.52 3.19 1.35", "Pt -3.68 -2.12 0.00", "Se -1.82 -3.16 1.32", "Se -3.68 -4.26 -1.31"], "landing_from_below": ["Mn -3.42 0.43 -1.66", "Pt -1.58 0.93 0.00", "Se -1.66 -1.24 -1.49", "Pt -3.72 4.26 -0.10", "Se -1.86 3.04 1.15", "Se -4.37 2.60 -1.88", "Pt 0.08 -2.13 0.04", "Se 1.84 -3.13 1.44", "Se 0.04 -4.36 -1.26", "Pt 1.87 1.03 0.01", "Se 3.64 -0.02 1.43", "Se 1.89 -1.08 -1.23", "Pt 0.00 4.22 -0.02", "Se 1.79 3.13 1.35", "Se 0.09 2.07 -1.33", "Se -1.83 5.33 -1.35", "Pt 3.71 -2.14 0.10", "Se 3.75 2.15 -1.27", "Pt -5.60 1.13 -0.15", "Se -3.59 0.05 1.17", "Se -5.55 -1.07 -1.50", "Se -5.53 3.17 1.26", "Pt -3.65 -2.13 -0.10", "Se -1.84 -3.11 1.33", "Se -3.66 -4.29 -1.32"], "top_of_the_path": ["Mn -1.51 0.87 -0.59", "Pt -2.46 1.42 1.59", "Se -1.88 -1.33 -1.56", "Pt -3.63 4.28 0.08", "Se -1.71 3.64 1.61", "Se -3.62 2.09 -1.16", "Pt 0.00 -2.16 -0.17", "Se 1.79 -3.12 1.24", "Se 0.02 -4.33 -1.41", "Pt 1.87 1.08 -0.17", "Se 3.60 0.01 1.24", "Se 1.84 -1.06 -1.44", "Pt 0.06 4.30 -0.04", "Se 1.86 3.14 1.24", "Se 0.21 2.30 -1.56", "Se -1.84 5.32 -1.31", "Pt 3.67 -2.12 -0.07", "Se 3.76 2.15 -1.41", "Pt -5.53 1.00 0.08", "Se -4.01 -0.34 1.61", "Se -5.53 -1.07 -1.31", "Se -5.50 3.18 1.39", "Pt -3.70 -2.20 -0.04", "Se -1.79 -3.18 1.24", "Se -3.65 -4.28 -1.42"]}, "notes_on_the_results": {"doubts": ["The top is a crossing of two electronic states, and not a smooth saddle. Other functionals would put that crossing elsewhere, so their single points there are probably too low."]}, "run_times": ["relaxation with r²SCAN+rVV10 in our DFT code (3 atoms): 9 s on 8 vCPUs (AMD EPYC).", "starting structures, relaxed by the learned potential PET-MAD-S 1.6 (47 atoms): 26 s on 4 vCPUs (AMD EPYC).", "r²SCAN+rVV10 relaxations in our DFT code, with searches for lower electronic states, 30 runs (47 to 48 atoms): 102 to 781 s each on 16 vCPUs (AMD EPYC, Intel Xeon).", "a search for resting places and paths, by the learned potential PET-MAD-S 1.6 (48 atoms): 977 s on 8 vCPUs (AMD EPYC).", "r²SCAN+rVV10 climbing elastic band in our DFT code, with a search for lower electronic states at its top, 7 runs (48 atoms): 793 to 1,849 s each on 16 vCPUs (AMD EPYC).", "single points in our DFT code, with searches for lower electronic states, by r²SCAN+rVV10, rev-vdW-DF2, RPBE, 5 runs (1 to 48 atoms): 75 to 793 s each on 16 vCPUs (AMD EPYC).", "HSE06+rVV10 single point in our DFT code, started from r²SCAN+rVV10's, with searches for lower electronic states, 5 runs (1 to 48 atoms): 17 to 42 s each on one H200.", "single points in our DFT code, with searches for lower electronic states, by r²SCAN+rVV10 (47 atoms): 479 s on 16 vCPUs (AMD EPYC).", "r²SCAN+rVV10 relaxation of the solid metal in our DFT code (2 atoms): 33 s on 8 vCPUs (AMD EPYC)."]}